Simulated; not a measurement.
{"formula": "LiBaBiS3", "space_group": "P2_1/m", "property": "refractive index and optical absorption", "method": {"name": "r²SCAN+rVV10 by independent particles, moved to HSE06's gap, without excitons, local fields, phonons or spin–orbit coupling", "program": "dft", "known_error": "In our tests on 54 crystals with direct gaps over 1.2 eV, it missed the refractive index measured below the gap by 3% on average, while Abbe numbers were about a quarter too high, and absorption near the edge was often only half the measured."}, "notes": ["If p, d or f levels of Bi form a band edge, spin–orbit coupling mixes them, which can brighten a weak or forbidden transition, though not one that parity forbids, and can shrink the spread between polarisations.", "The onsets share the error of HSE06's gap. In our tests on 56 compounds of Tl, Pb or Bi, HSE06 without spin–orbit coupling missed the measured gap by 0.5 eV on average, and was usually too wide.", "Coordinates of k are in the reciprocal axes of the conventional cell.", "The remaining notes are on the crystal's structure and ground state.", "Without spin–orbit coupling, the gap in r²SCAN+rVV10 of a compound of Pb, Bi or Po can be far wider than the real one, as it is in PbTe and Bi₂Te₃.", "With spin–orbit coupling a gap in r²SCAN+rVV10 is usually too narrow, so it needn't be nearer the real one than the gap without."], "caution": "Some of these results are doubtful; see the notes after them.", "values": {"refractive_index_at_long_wavelengths": 2.64, "electronic_permittivity": 6.96, "refractive_index_at_589_nm": 2.88, "refractive_index_at_589_nm_by_polarisation": {"at 31° from a": 2.8, "at 46° from c": 2.88, "along b": 2.97}, "birefringence_at_long_wavelengths": 0.117, "birefringence_at_589_nm": 0.166, "abbe_number": null, "onset_of_direct_absorption_at_1_per_μm_eV": 2.65, "onset_above_band_gap_eV": 0.18, "onset_of_direct_absorption_at_10_per_μm_eV": 3.33, "direct_absorption_at_589_nm_per_μm": 0, "efficiency_of_an_ideal_solar_cell_0.5_μm_thick_by_direct_absorption_percent": 9.0}, "structure": {"cell": {"a": 8.588, "b": 4.126, "c": 8.9, "beta": 104.86}, "sites": [["Li", "2e", 0.0877, 0.25, 0.0926], ["Ba", "2e", 0.1946, 0.25, 0.7432], ["Bi", "2e", 0.6718, 0.25, 0.6613], ["S", "2e", 0.1104, 0.25, 0.369], ["S", "2e", 0.5539, 0.25, 0.3286], ["S", "2e", 0.8009, 0.25, 0.9798]], "relaxed_in": "r²SCAN+rVV10", "starting_structure": "a calculated one from the Alexandria database"}, "ground_state": {"method": "r²SCAN+rVV10", "program": "dft", "energy_above_hull_meV_per_atom": 25, "magnetic_order": "none"}, "notes_on_the_results": {"notes": ["Every transition is moved up by 0.37 eV, which makes the least direct gap 2.53 eV, as in HSE06. The band gap in HSE06 is 2.48 eV, and without phonons nothing is absorbed between the two.", "The transition across r²SCAN+rVV10's least direct gap, at the zone-boundary point k = (0.5, 0, 0), is weak: its Kane energy 2|p|²/m is 0.78 eV, as a mean over polarisations. The first transition at that point whose mean Kane energy is 1 eV or more lies 0.67 eV higher.", "Some polarisation reaches 1 per μm at 2.53 eV, and at 2.95 eV all of them do, a spread of 0.42 eV. The first polarisation lies at 4° from a and the last nearly perpendicular to the ab plane, 81° apart.", "Up to 10 eV, the mean ε₂, smoothed by 0.1 eV, has a peak of 17 at 4.5 eV.", "The mean index rises by 0.2586 from 656 to 486 nm, for an Abbe number of 7.3, which doesn't count, since the crystal absorbs at or near those wavelengths.", "Sunlight (AM1.5G) offers 6.5 mA/cm² above the band gap of 2.48 eV, of which a film 500 nm thick on a mirror, with no reflection at its front, absorbs 4.5 by direct transitions. With only the radiative loss of a perfect absorber with that gap, a film's efficiency would be 9.0%.", "Spin–orbit coupling, which is left out, narrows the least direct gap by 0.63 eV, and may move the onsets by as much. The absorption at 589 nm could then be much stronger. A solar cell's efficiency could be far from this one.", "The remaining notes are on the crystal's structure and ground state.", "The crystal lies 25 meV per atom above another structure of this formula, one built by analogy with a form of LiBaYS₃, in space group Cmcm."]}, "run_times": {"this_property": ["HSE06 single point with band energies (12 atoms, 48 k-points, bands at 7 k-points): 15 s on 16 vCPUs (AMD EPYC).", "r²SCAN+rVV10 single point with independent-particle optics (12 atoms, 60 k-points, 30-point k-mesh for the optics, 112 bands, k·p interpolation between the k-points): 2.0 min on 4 vCPUs (Intel Xeon).", "r²SCAN+rVV10 single point with independent-particle optics (12 atoms, 60 k-points, 1 k-point for the optics, 32 empty bands): 55 s on 4 vCPUs (Intel Xeon).", "Together these used 16 vCPU-minutes."]}}